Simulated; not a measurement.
{"formula": "Ni2TiSn", "space_group": "P6_3/mmc", "property": "relaxed structure and formation energy", "method": {"name": "r²SCAN", "program": "dft", "known_error": "On alloys and other crystals with few anions or none in our tests, it missed measured formation enthalpies by 0.05 eV per atom and volumes by 1.5% on average. Its competing phases and elements may have used any of our builds. Put on one zero, their energies agreed within 0.13 meV per atom in nine of ten, but about one magnetic run in fifty ended in another state."}, "notes": ["A learned potential took the relaxation's first steps, and DFT finished it. No distortion of lower symmetry was looked for, except any that an order of spins or orbitals brings, so the crystal may be unstable against one.", "The values with spin–orbit coupling rest on a further run, with no atom moved. All the others leave it out.", "The hull is built from a list of measured and predicted phases of these elements, in the same method. Most of those were relaxed by a learned potential and then loosely by DFT, which in a few left the potential's cell as it was.", "In our tests the cohesive energies of 22 transition metals missed by 0.4 eV per atom on average, and a compound carries its elements' errors in proportion.", "The states at the Fermi level are averaged over about 0.1 eV.", "r²SCAN puts grey tin, the reference for Sn, about 0.1 eV per atom too far below white tin, the metal (against the real difference in Mehl et al., arXiv:2010.07168). So a metal's formation energy can be about 0.1 eV too high for each Sn atom, as our fit to measured intermetallics also finds, with a wide scatter. That changes its energy above the hull only where elemental Sn is a competing phase."], "values": {"formation_energy_eV_per_atom": -0.388, "energy_above_hull_meV_per_atom": 96, "cohesive_energy_eV_per_atom": 4.7, "band_gap_eV": 0.0, "states_at_fermi_level_per_eV_per_atom": 0.79, "unenhanced_sommerfeld_coefficient_mJ_per_K2_per_mol_of_atoms": 1.87, "density_g_per_cm3": 8.11, "volume_Å3_per_atom": 14.54, "magnetic_order": "none", "formation_energy_with_spin_orbit_eV_per_atom": -0.388, "band_gap_with_spin_orbit_eV": 0.0, "states_at_fermi_level_with_spin_orbit_per_eV_per_atom": 0.79, "dimensions_of_bonding": 3, "is_polar": false, "nearest_neighbours_Å": {"Ni–Ni": 2.46, "Ni–Sn": 2.51, "Ni–Ti": 2.6}, "neighbours": {"Ni": "4 Ni (1 at 2.46 and 3 at 2.78 Å), 3 Sn at 2.51 Å and 4 Ti (1 at 2.60 and 3 at 2.71 Å)", "Ti": "8 Ni (2 at 2.60 and 6 at 2.71 Å) and 6 Sn at 3.08 Å", "Sn": "6 Ni at 2.51 Å and 6 Ti at 3.08 Å"}, "shortest_distances_of_other_pairs_Å": {"Sn–Sn": 3.83}, "lowest_mixture_of_other_formulas": [{"formula": "TiNiSn", "space_group": "F-43m", "share_of_atoms": 0.516, "formation_energy_eV_per_atom": -0.581, "structure_is_from": "the Materials Project"}, {"formula": "TiNi3", "space_group": "P6_3/mmc", "share_of_atoms": 0.312, "formation_energy_eV_per_atom": -0.465, "structure_is_from": "the Materials Project"}, {"formula": "Ni6Sn5", "space_group": "C2/c", "share_of_atoms": 0.172, "formation_energy_eV_per_atom": -0.226, "structure_is_from": "our own calculations"}], "energy_above_that_mixture_meV_per_atom": 96}, "measured": ["Measured on TiNi2Sn (Heusler, Fm-3m): Sommerfeld coefficient 1.72 mJ/(K²·mol of atoms).", "Measured on TiNi2Sn (Heusler, Fm-3m): band gap 0 eV (a metal, no gap).", "Measured on TiNi2Sn (AlCu2Mn type, Fm-3m): density 8.35 g/cm³ (powder, X-ray density).", "Measured on Ni2TiSn (Fm-3m): formation enthalpy -0.485 eV/atom (298 K, direct reaction calorimetry).", "Measured on Ni2TiSn (Fm-3m): formation enthalpy -187 kJ/mol (298 K, direct reaction calorimetry).", "Measured on TiNi2Sn (Fm-3m): volume 14.11 Å³/atom (diffraction)."], "structure": {"cell": {"a": 4.185, "c": 7.67}, "sites": [["Ni", "4f", "1/3", "2/3", 0.5894], ["Ti", "2c", "1/3", "2/3", 0.25], ["Sn", "2a", 0, 0, 0]], "relaxed_in": "r²SCAN", "before_relaxation": {"source": "a calculated one from the Alexandria database", "space_group": "P6_3/mmc", "cell": {"a": 4.229, "c": 7.718}, "sites": [["Ni", "4f", "1/3", "2/3", 0.5896], ["Ti", "2c", "1/3", "2/3", 0.25], ["Sn", "2a", 0, 0, 0]]}}, "notes_on_the_results": {"notes": ["The formation energy is relative to ferromagnetic fcc Ni, ω-Ti (lower in r²SCAN than its usual form) and grey Sn.", "Another structure of this formula, a measured one (COD 1538588) in space group Fm-3m, lies 40 meV per atom below the crystal. That structure has a formation energy of −0.428 eV per atom and 14.0 Å³ per atom, and is listed with 4 atoms in its primitive cell. On its own mesh of k-points, that structure's gap is zero in r²SCAN.", "No lower state came from starting with parallel or opposed spins."]}, "run_times": {"relaxation_and_ground_state": ["The learned potential PET-OMat, first guess at the structure, which DFT may not use (8 atoms): 11 s on 4 vCPUs (AMD EPYC).", "r²SCAN single point, 14 runs (8 atoms): from 8 s (500 k-points, light settings) to 46 s (405 k-points, spin-polarised, light settings) on 4 vCPUs (Intel Xeon), summing to 5.0 min.", "r²SCAN single point, 3 runs (16 atoms, spin-polarised, light settings): from 9 s (243 k-points) to 23 s (250 k-points) on 16 vCPUs, summing to 55 s.", "r²SCAN relaxation (8 atoms, 405 k-points, 5 steps): 18 s on 4 vCPUs (Intel Xeon).", "r²SCAN single point with band energies (8 atoms, 500 k-points, bands at 168 k-points): 25 s on 4 vCPUs (Intel Xeon).", "r²SCAN single point with density of states (8 atoms, 196 k-points, 1,568-point k-mesh for the density of states): 18 s on 4 vCPUs (Intel Xeon).", "r²SCAN+SOC single point with density of states (8 atoms, 196 k-points, 1,568-point k-mesh for the density of states): 18 s on 16 vCPUs (Intel Xeon).", "Together these used 44 vCPU-minutes."]}}